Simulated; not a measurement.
{"formula": "Zr2MoSi2", "space_group": "P4/mbm", "property": "electric field gradients and quadrupole couplings", "method": {"name": "r²SCAN", "program": "dft", "known_error": "In our tests on 74 crystals, 83 quadrupole couplings of various elements lay typically 10% from the measured ones, and within 25% four times in five, though small ones can be far off."}, "notes": ["The gradients are for atoms at rest. Vzz is the tensor's principal value of largest size. A coupling is the size of eQVzz/h, for the isotope's tabulated quadrupole moment Q (Stone, IAEA, INDC(NDS)-0833, 2021)."], "caution": "Some of these results are doubtful; see the notes after them.", "values": {"sites": {"Zr": {"Vzz_1e21_V_per_m2": 3.85, "asymmetry": 0.94, "isotope": "91Zr", "quadrupole_coupling_size_MHz": 16.4, "highest_NQR_line_MHz": 4.37}, "Mo": {"Vzz_1e21_V_per_m2": 4.48, "asymmetry": 0.0, "Vzz_axis": "along c", "isotope": "95Mo", "quadrupole_coupling_size_MHz": 2.38, "highest_NQR_line_MHz": 0.715}, "Si": {"Vzz_1e21_V_per_m2": 2.04, "asymmetry": 0.31}}}, "structure": {"cell": {"a": 6.714, "c": 3.796}, "sites": [["Zr", "4g", 0.175, 0.675, 0], ["Mo", "2b", 0, 0, 0.5], ["Si", "4h", 0.3726, 0.8726, 0.5]], "relaxed_in": "r²SCAN", "starting_structure": "a calculated one from the Alexandria database"}, "ground_state": {"method": "r²SCAN", "program": "dft", "energy_above_hull_meV_per_atom": 8, "magnetic_order": "none"}, "notes_on_the_results": {"notes": ["By Löwdin's projections, Mo's d orbitals hold 5.40 electrons, and dxy + dx²−y² − (dxz + dyz)/2 − dz² is −0.02, with z along the axis of Vzz. These counts move charge from anions to cations, so they compare only between sites with like neighbours, and to about 0.03 electron. A positive imbalance makes Vzz more positive, but uneven p orbitals, which aren't counted, often outweigh it.", "At Zr and Si, a coarser mesh of k-points may change the gradient by up to a quarter, or by 0.04 × 10²¹ V/m² where it is small.", "Where the asymmetry is near 1, Vzz's sign and axis say little."]}, "run_times": {"this_property": ["r²SCAN single point with electric field gradients (10 atoms, 2,160 k-points): 7 s on 16 vCPUs (AMD EPYC).", "r²SCAN single point with electric field gradients (10 atoms, 1,078 k-points): 23 s on 4 vCPUs (AMD EPYC).", "r²SCAN single point (10 atoms, 504 k-points): 13 s on 4 vCPUs (AMD EPYC).", "Together these used 4.3 vCPU-minutes."]}}